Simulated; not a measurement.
{"formula": "Nb2PtS6", "space_group": "C2/m", "property": "relaxed structure and formation energy", "method": {"name": "r²SCAN+rVV10", "program": "dft", "known_error": "On layered crystals in our tests, it missed measured formation enthalpies by 0.08 eV per atom and volumes by 1.9% on average. Its competing phases and elements may have used any of our builds. Put on one zero, their energies agreed within 0.13 meV per atom in nine of ten, but about one magnetic run in fifty ended in another state."}, "notes": ["A learned potential took the relaxation's first steps, and DFT finished it. No distortion of lower symmetry was looked for, except any that an order of spins or orbitals brings, so the crystal may be unstable against one.", "The values with spin–orbit coupling rest on a further run, with no atom moved. All the others leave it out.", "The hull is built from a list of measured and predicted phases of these elements, in the same method. Most of those were relaxed by a learned potential and then loosely by DFT, which in a few left the potential's cell as it was.", "In our tests the cohesive energies of 22 transition metals missed by 0.4 eV per atom on average, and a compound carries its elements' errors in proportion.", "The states at the Fermi level are averaged over about 0.1 eV.", "A label such as S1 counts that element's sites, in the structure's order.", "The formation energy is relative to fcc Pt, bcc Nb and orthorhombic S₈.", "Our list of phases has no other structure of this formula, so none was compared."], "values": {"formation_energy_eV_per_atom": -0.984, "energy_above_hull_meV_per_atom": 1, "cohesive_energy_eV_per_atom": 5.22, "band_gap_eV": 0.0, "states_at_fermi_level_per_eV_per_atom": 0.13, "unenhanced_sommerfeld_coefficient_mJ_per_K2_per_mol_of_atoms": 0.3, "density_g_per_cm3": 5.44, "volume_Å3_per_atom": 19.44, "magnetic_order": "none", "formation_energy_with_spin_orbit_eV_per_atom": -0.98, "band_gap_with_spin_orbit_eV": 0.0, "states_at_fermi_level_with_spin_orbit_per_eV_per_atom": 0.13, "dimensions_of_bonding": 2, "is_polar": false, "nearest_neighbours_Å": {"Pt–S": 2.33, "Nb–S": 2.48}, "neighbours": {"Pt": "4 S (2 at 2.33 and 2 at 2.34 Å) and 4 Nb at 3.21 Å [PtS₄ square, angles 84 to 96°]", "Nb": "7 S at 2.48 to 2.61 Å and 2 Pt at 3.21 Å", "S1": "1 Pt at 2.34 Å and 2 Nb at 2.50 Å", "S2": "1 Pt at 2.33 Å and 2 Nb at 2.48 Å", "S3": "3 Nb (2 at 2.49 and 1 at 2.61 Å)"}, "shortest_distances_of_other_pairs_Å": {"Pt–Pt": 3.28, "Nb–Nb": 3.28}, "lowest_mixture_of_other_formulas": [{"formula": "PtNb8S20", "space_group": "C2/m", "share_of_atoms": 0.46, "formation_energy_eV_per_atom": -1.095, "structure_is_by_analogy": true}, {"formula": "Nb2Pt3S8", "space_group": "Pbam", "share_of_atoms": 0.413, "formation_energy_eV_per_atom": -0.865, "structure_is_by_analogy": true}, {"formula": "NbS3", "space_group": "P2_1/m", "share_of_atoms": 0.127, "formation_energy_eV_per_atom": -0.973, "structure_is_from": "the Materials Project"}], "energy_above_that_mixture_meV_per_atom": 1}, "structure": {"cell": {"a": 11.921, "b": 3.279, "c": 9.964, "beta": 116.04}, "sites": [["Pt", "2a", 0, 0, 0], ["Nb", "4i", 0.317, 0, 0.7083], ["S", "4i", 0.0103, 0, 0.2397], ["S", "4i", 0.2171, 0, 0.1261], ["S", "4i", 0.3392, 0, 0.4587]], "relaxed_in": "r²SCAN+rVV10", "before_relaxation": {"source": "a calculated one from the Open Quantum Materials Database", "space_group": "C2/m", "cell": {"a": 12.836, "b": 3.284, "c": 10.364, "beta": 119.44}, "sites": [["Pt", "2a", 0, 0, 0], ["Nb", "4i", 0.3209, 0, 0.7089], ["S", "4i", 0.0138, 0, 0.2347], ["S", "4i", 0.21, 0, 0.1317], ["S", "4i", 0.3321, 0, 0.4627]]}}, "notes_on_the_results": {"notes": ["Through its 4 S, Pt shares edges with 4 Nb. Through its 7 S, Nb shares faces with 2 Nb, and edges with 2 Pt and 2 Nb.", "The strongest bonds, judged by their lengths, form layers, and the shortest contact between those is S–S at 3.37 Å.", "The relaxed crystal is itself among the listed phases, one built by analogy with a form of Nb₂PdS₆.", "No lower state came from starting with parallel spins.", "It has no gap, as the valence and conduction bands overlap, by at least 0.55 eV.", "With spin–orbit coupling it has no gap, as the valence and conduction bands overlap by at least 0.57 eV. Without it there is none, as they overlap by at least 0.55 eV. The two overlaps come from different k-points, so a change in them needn't all be the coupling's."]}, "run_times": {"relaxation_and_ground_state": ["The learned potential PET-MAD, first guess at the structure, which DFT may not use (9 atoms): 13 s on 4 vCPUs (AMD EPYC).", "r²SCAN+rVV10 single point, 2 runs (9 atoms): 12 s (54 k-points, spin-polarised) and 12 s (225 k-points, light settings) on 4 vCPUs (AMD EPYC).", "r²SCAN+rVV10 single point, 2 runs (9 atoms, 225 k-points, spin-polarised, light settings): 8 to 9 s each on 16 vCPUs (AMD EPYC).", "r²SCAN+rVV10 relaxation, 2 runs (9 atoms): 14 s (525 k-points, 4 steps) and 18 s (225 k-points, 9 steps) on 16 vCPUs (AMD EPYC).", "r²SCAN+rVV10 single point with band energies, 3 runs (9 atoms, 288 k-points): from 8 s (bands at 67 k-points) to 22 s (bands at 1,215 k-points) on 16 vCPUs (AMD EPYC), summing to 40 s.", "r²SCAN+rVV10 single point with density of states (9 atoms, 108 k-points, 864-point k-mesh for the density of states): 9 s on 16 vCPUs (AMD EPYC).", "r²SCAN+rVV10+SOC single point with density of states (9 atoms, 108 k-points, 864-point k-mesh for the density of states): 30 s on 16 vCPUs (AMD EPYC).", "r²SCAN+rVV10+SOC single point with band energies (9 atoms, 108 k-points, bands at 12 k-points): 8 s on 16 vCPUs (AMD EPYC).", "Together these used 39 vCPU-minutes."]}}